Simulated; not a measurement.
{"formula": "Sc2MnRu5B2", "space_group": "P4/mbm", "property": "electric field gradients and quadrupole couplings", "method": {"name": "r²SCAN", "program": "dft", "known_error": "In our tests on 74 crystals, none a known magnet or with a U, 83 quadrupole couplings lay typically 10% from the measured ones, but small ones can be far off, and in four salts with nearly degenerate d orbitals Fe's Mössbauer splittings were mostly 1.6 to 3 times too large."}, "notes": ["The gradients are for atoms at rest. Vzz is the tensor's principal value of largest size. A coupling is the size of eQVzz/h, for the isotope's tabulated quadrupole moment Q (Stone, IAEA, INDC(NDS)-0833, 2021). A site's number counts its element's sites in the structure's order.", "The gradients are those of the magnetic state, whose order, uneven filling of the orbitals or slight distortion can give a site a gradient or an asymmetry that the structure's symmetry forbids. Where it makes a site's atoms differ, the largest is given. An NQR line leaves out the hyperfine field of that order, which would split it.", "The remaining notes are on the crystal's structure and ground state.", "r²SCAN can give a metal moments that are too large, or that the real one lacks, and can choose the wrong order."], "caution": "Some of these results are doubtful; see the notes after them.", "structure": {"cell": {"a": 9.279, "c": 3.021}, "sites": [["Sc", "4g", 0.1744, 0.6744, 0], ["Mn", "2a", 0, 0, 0], ["Ru", "2c", 0, 0.5, 0.5], ["Ru", "8j", 0.0717, 0.2137, 0.5], ["B", "4g", 0.3753, 0.8753, 0]], "relaxed_in": "r²SCAN", "starting_structure": "a calculated one from the Alexandria database"}, "values": {"sites": {"Sc": {"Vzz_1e21_V_per_m2": 2.39, "asymmetry": 0.93, "isotope": "45Sc", "quadrupole_coupling_size_MHz": 12.7, "highest_NQR_line_MHz": 2.47}, "Mn": {"Vzz_1e21_V_per_m2": -2.33, "asymmetry": 0.0, "isotope": "55Mn", "quadrupole_coupling_size_MHz": 18.6, "highest_NQR_line_MHz": 5.57}, "Ru1": {"Vzz_1e21_V_per_m2": -8.48, "asymmetry": 0.84, "isotope": "101Ru", "quadrupole_coupling_size_MHz": 94.3, "highest_NQR_line_MHz": 25.6}, "Ru2": {"Vzz_1e21_V_per_m2": 3.6, "asymmetry": 0.83, "isotope": "101Ru", "quadrupole_coupling_size_MHz": 40.0, "highest_NQR_line_MHz": 10.9}, "B": {"Vzz_1e21_V_per_m2": 0.14, "asymmetry": 0.62, "Vzz_axis": "at right angles to c", "isotope": "11B", "quadrupole_coupling_size_MHz": 0.138, "highest_NQR_line_MHz": 0.073}}}, "ground_state": {"method": "r²SCAN", "program": "dft", "energy_above_hull_meV_per_atom": 0, "magnetic_order": "ferromagnetic"}, "notes_on_the_results": {"notes": ["By Löwdin's projections, B's p orbital along the axis of Vzz holds 0.88 electrons, and the two across it 0.87 each on average. These counts move charge from anions to cations, so they compare only between sites with like neighbours, and to about 0.03 electron. In our tests an imbalance of under 0.2 electron followed the gradient poorly.", "At Sc, Mn, Ru1 and Ru2, a coarser mesh of k-points may change the gradient by up to a quarter, or by 0.04 × 10²¹ V/m² where it is small.", "Where the asymmetry is near 1, Vzz's sign and axis say little."]}, "run_times": {"this_property": ["r²SCAN single point with electric field gradients, 2 runs (20 atoms, spin-polarised): 52 s (352 k-points) and 80 s (700 k-points) on 16 vCPUs (AMD EPYC).", "r²SCAN single point (20 atoms, 400 k-points, spin-polarised): 54 s on 16 vCPUs (AMD EPYC).", "Together these used 50 vCPU-minutes."]}}